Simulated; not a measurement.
{"formula": "MgCrV(PO4)2F2", "space_group": "P-1", "property": "effective masses", "method": {"name": "r²SCAN+U without spin–orbit coupling or phonons, as the bare bands' conductivity masses, averaged over each edge's carriers at 300 K", "program": "The DFT code and BoltzTraP2 26.3.1"}, "notes": ["A carrier's mass is the harmonic mean over directions.", "The distance to the next band is the least at one k-point, among the states within 0.1 eV of the edge.", "The moments are held in their order, which a real crystal may have lost at 300 K. Another order, even of nearly the same energy, can halve or double a heavy mass.", "Values are capped at 50 mₑ. A heavier mass is only rough, and the interpolation's noise can make it far too light.", "These masses can depend strongly on the U, and with the same U two codes differed by a quarter in one of our tests. Real carriers in such a crystal may hop as small polarons, which are left out.", "The remaining notes are on the crystal's structure and ground state.", "In our tests on oxides, the gap in r²SCAN with a U missed measured ones by 0.5 eV on average, and was about as often too wide as too narrow.", "r²SCAN+U can choose the wrong magnetic order, or give one to a crystal that really has none."], "caution": "Some of these results are doubtful; see the notes after them.", "structure": {"cell": {"a": 5.087, "b": 5.384, "c": 7.277, "alpha": 110.87, "beta": 108.65, "gamma": 91.8}, "sites": [["Mg", "1a", 0, 0, 0], ["Cr", "1c", 0, 0.5, 0], ["V", "1f", 0.5, 0, 0.5], ["P", "2i", 0.3834, 0.6038, 0.7453], ["O", "2i", 0.1791, 0.6812, 0.8688], ["O", "2i", 0.3095, 0.3103, 0.0897], ["O", "2i", 0.3231, 0.3014, 0.6261], ["O", "2i", 0.3466, 0.769, 0.6112], ["F", "2i", 0.1443, 0.8538, 0.2311]], "relaxed_in": "r²SCAN+U (U = 1 eV on Cr and 1 eV on V)", "starting_structure": "a calculated one from the Materials Project"}, "values": {"electron_mass_mₑ": 3.2, "electron_masses_by_direction_mₑ": {"along b": 1.1, "at 14° from [10−1]": "over 50", "at 27° from the normal to the bc plane": "over 50"}, "electron_density_of_states_mass_mₑ": 8.7, "effective_density_of_conduction_states_at_300_K_per_cm3": 6.4e+20, "distance_to_the_next_conduction_band_of_its_spin_eV": 0.33, "hole_mass_mₑ": 8.5, "hole_masses_by_direction_mₑ": {"at 6° from b": 4.4, "at 15° from [111]": 8.0, "at 22° from [10−1]": "over 50"}, "hole_density_of_states_mass_mₑ": 7.7, "effective_density_of_valence_states_at_300_K_per_cm3": 5.4e+20, "distance_to_the_next_valence_band_of_its_spin_eV": 0.05}, "ground_state": {"method": "r²SCAN+U", "program": "dft", "energy_above_hull_meV_per_atom": 39, "magnetic_order": "antiferromagnetic"}, "notes_on_the_results": {"notes": ["Electrons: 1.07 mₑ along b, 580 at 14° from [10−1] and 5900 at 27° from the normal to the bc plane, with a harmonic mean of 3.21. Their density-of-states mass, with all bands and valleys, is 8.69 mₑ. At the edge's own wavevector, the next band of its spin lies 0.54 eV higher. Among the states within 0.1 eV of the edge, that vertical distance falls to about 0.33 eV.", "Holes: 4.40 mₑ at 6° from b, 7.98 at 15° from [111] and 650 at 22° from [10−1], with a harmonic mean of 8.47. Their density-of-states mass, with all bands and valleys, is 7.70 mₑ. At the edge's own wavevector, the next band of its spin lies 0.25 eV lower. Among the states within 0.1 eV of the edge, that vertical distance falls to about 0.05 eV.", "The gap of these bands, 1.69 eV, is well under HSE06's, 3.28, but HSE06 can overstate the gaps of such compounds, so either may be the nearer.", "The magnetic cell is twice as large as the crystal's primitive cell. That folds the bands, so the next band can be the same one, brought from another wavevector."], "on_the_method": {"known_error": "We have no test on magnets or on bands as narrow as its electrons' and holes', whose masses depend strongly on the functional and the U, and whose real carriers often hop as small polarons."}}, "run_times": {"this_property": ["r²SCAN+U single point with band energies, 6 runs (30 atoms, 120 k-points, spin-polarised): from 51 s (bands at 86 k-points) to 2.4 min (bands at 320 k-points) on 16 vCPUs (AMD EPYC), summing to 9.0 min.", "BoltzTraP2, band interpolation and Boltzmann transport (30 atoms, 8 bands, 607 irreducible k-points): 8 s on 4 vCPUs (Intel Xeon).", "Together these used 2.4 vCPU-hours."]}}